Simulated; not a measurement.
{"formula": "Ga2O3", "space_group": "C2/m", "property": "large polarons", "method": {"name": "r²SCAN, by Fröhlich's model and Feynman's solution of it, from the band masses, the Born charges and the vibrations at Γ", "program": "dft", "known_error": "In our tests on six simple semiconductors and halides, the electrons' coupling lay within 20% of the value that follows from measurements in five (listed by Devreese, arXiv:cond-mat/0004497) and was half of it in CuCl (whose measured phonon we took from memory), and holes, edges of d or f bands and compounds of Pb, Bi or Po weren't tested."}, "notes": ["Masses are in electron masses, at the polar phonons' energy from each band edge, and α is the Fröhlich coupling. The model leaves out short-range forces, which can trap a carrier whatever its α.", "Here k is in the reciprocal vectors of the cell that is given.", "The remaining notes are on the crystal's structure and ground state.", "The gap in r²SCAN is typically 20 to 30% too narrow, by our tests."], "structure": {"cell": {"a": 12.257, "b": 3.039, "c": 5.808, "beta": 103.8}, "sites": [["Ga", "4i", 0.0905, 0, 0.2948], ["Ga", "4i", 0.3413, 0, 0.1855], ["O", "4i", 0.1642, 0, 0.6091], ["O", "4i", 0.1733, 0, 0.0635], ["O", "4i", 0.4963, 0, 0.7562]], "relaxed_in": "r²SCAN", "starting_structure": "a measured one from the Crystallography Open Database"}, "values": {"electron_frohlich_coupling": 1.24, "electron_polaron_binding_meV": 91, "electron_polaron_mass_m_e": 0.33, "hole_frohlich_coupling": null, "hole_polaron_binding_meV": null, "hole_polaron_mass_m_e": null, "mean_longitudinal_polar_phonon_meV": 73}, "ground_state": {"method": "r²SCAN", "program": "dft", "energy_above_hull_meV_per_atom": 0, "magnetic_order": "none"}, "notes_on_the_results": {"notes": ["ε∞ is 3.77 and ε₀ is 10.9, and 1/ε∞ − 1/ε₀, as a mean over directions, is 0.173. The longitudinal polar modes that screen most lie between 39 and 97 meV.", "Electrons, at Γ: the conductivity mass is 0.26, and α uses ⟨√m⟩² = 0.26. Summed over the polar modes, α is 1.24, and with a mean phonon of 73 meV the length √(ħ/2mω) is 14.1 Å. The polaron is bound by 91.4 meV, and its mass is 0.33.", "Holes, at a point near k = (1, 0.1, −0.5): the conductivity mass is 3.8, and α uses ⟨√m⟩² = 4.0. Summed over the polar modes, α is 4.81, and with a mean phonon of 73 meV the length √(ħ/2mω) is 3.6 Å. The polaron is bound by 375 meV, and its mass is 15. So heavy a carrier, with so short a length, may really be a small polaron, which this model doesn't describe. None of these numbers for the holes counts as a value, since in r²SCAN another valley, or a flat stretch of the band, lies within 0.05 eV of their edge, and the model leaves that out."]}, "run_times": {"this_property": ["r²SCAN DFPT Γ-point phonons, permittivity and Born charges with their ground state (10 atoms, 96 k-points, 10×10×10 k-mesh for the field's response in a reduced basis): 10 min on 16 vCPUs (AMD EPYC).", "r²SCAN single point with band energies, 3 runs (10 atoms, 96 k-points): from 4 s (bands at 13 k-points) to 6 s (bands at 98 k-points) on 4 vCPUs (AMD EPYC), summing to 14 s.", "r²SCAN single point with band energies (10 atoms, 96 k-points, bands at 197 k-points): 3 s on 16 vCPUs (AMD EPYC).", "Together these used 2.8 vCPU-hours."]}}